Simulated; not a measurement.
{"formula": "La2MgGa", "space_group": "Cmcm", "property": "optical response and colour of a metal", "method": {"name": "r²SCAN", "program": "dft", "known_error": "In our tests on 21 metals, its reflectance near 633 nm missed the measured one by 4 percentage points in the median, but by 19 to 28 in copper, TiN and AuAl₂, and in an earlier test by 38 in VN."}, "notes": ["The spectrum is that of independent particles, without local fields or spin–orbit coupling. The free electrons' damping isn't calculated, but taken as 0.1 eV. The transitions between bands are smeared by 0.1 eV, and their lifetimes, which would smooth peaks and dips, are left out.", "A reflectance is a flat surface's at normal incidence, and the colour is that of its mirror reflection in daylight. They and ε are means over polarisations. The film is free-standing and has that mean ε, and the sunlight is AM1.5G. The sphere is far smaller than the wavelength, and a value for a range is a mean over photon energy.", "r²SCAN misplaces the f levels of La, so the transitions from or to them are unreliable.", "The lowest plasmon is taken as the first energy at which ε₁ rises through zero with an ε₂ under 2, or under 5 if that zero is sharp. The strongest peak of energy loss can lie far higher. Over 8 eV ε₁ often grazes zero, so the plasmon can be many eV wide, and another zero could have counted. Its energy hasn't been tested against measurement."], "structure": {"cell": {"a": 9.407, "b": 8.239, "c": 5.77}, "sites": [["La", "8g", 0.1687, 0.3546, 0.25], ["Mg", "4a", 0, 0, 0], ["Ga", "4c", 0, 0.6992, 0.25]], "relaxed_in": "r²SCAN", "starting_structure": "a guess, made by putting other elements into another crystal's structure, and relaxing or resizing it with learned potentials"}, "values": {"unscreened_plasma_energy_of_free_electrons_eV": 2.8, "least_unscreened_plasma_energy_over_polarisations_eV": 1.97, "polarisation_of_plasmon_and_onset": "along c", "lowest_plasmon_eV": 11.37, "interband_onset_eV": null, "reflectance_percent": {"450 nm": 62, "550 nm": 63, "633 nm": 61, "650 nm": 60}, "permittivity_at_633_nm": {"ε1": -3.8, "ε2": 26}, "interband_ε2": {"0.5 eV": 40, "0.75 eV": 46, "1 eV": 49, "1.25 eV": 37, "1.5 eV": 27, "2 eV": 25, "3 eV": 9.6, "5 eV": 7.3}, "plasmonic_quality_−ε1/ε2_at_633_nm": 0.15, "colour_CIELAB": {"L*": 83, "a*": -2, "b*": 1, "C*": 2}, "sunlight_absorbed_by_an_opaque_piece_percent": 38, "daylight_through_a_10_nm_film_percent": 19, "width_of_hyperbolic_range_eV": 0.0, "absorption_of_a_small_sphere_in_water_um2_per_um3": {"400 to 700 nm": 16, "700 to 1350 nm": 4.3}, "mean_interband_ε2_from_800_to_2500_nm": 41}, "ground_state": {"method": "r²SCAN", "program": "dft", "energy_above_hull_meV_per_atom": 0, "magnetic_order": "none"}, "notes_on_the_results": {"notes": ["The free electrons' plasma energy is 2.80 eV (2.0 along a, 3.0 along b and 3.3 along c). The plasmon is given for light polarised along c, where the crystal conducts best. That polarisation's ε₁ first rises through zero at 0.60 eV, but with an ε₂ of 48 that is too damped to count as a plasmon. The lowest zero that is sharp, or has little loss, is the plasmon at 11.37 eV.", "Up to 8 eV, the mean ε₂ of the transitions between bands has local peaks of 52 at 0.9 eV and 7.4 at 5.1 eV. For light polarised along c, the ε₂ of the transitions between bands is already over 1 at 0.3 eV, the lowest energy that is looked at, so no onset is given. A clear window, in which it stays under 1 just above the plasmon, is looked for only where the plasmon lies under 5 eV.", "At 633 nm, depending on the polarisation, it reflects 59% along a, 60% along b and 63% along c, a contrast of 4 points.", "The absorption of a small sphere of it in water has no strong, clear peak between 0.5 and 5 eV, but rises to 65 μm² per μm³ by 5 eV. The sphere's plasmon needs ε₁ near −3.5 and a small ε₂.", "From 0.92 eV to 1.96 eV, ε₁ is negative for one polarisation and positive for another, and that is the widest of several such stretches. But to count as hyperbolic it has to be larger in size than ε₂ in both, and no such range is 0.05 eV wide. Within that stretch it comes nearest at 1.38 eV, where ε is 11 + 33i along a, −13 + 28i along b and −11 + 30i along c."]}, "run_times": {"this_property": ["r²SCAN single point with independent-particle optics (8 atoms, 288 k-points, 144-point k-mesh for the optics, 157 bands, k·p interpolation between the k-points): 2.1 min on 4 vCPUs (AMD EPYC)."]}}